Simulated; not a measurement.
{"formula": "Bi7Nb3O18", "space_group": "P1", "property": "point defect", "of": {"defect": "Bi vacancy", "site": ["Bi", "1a", 0.9094, 0.7052, 0.4107]}, "method": {"name": "r²SCAN supercell at one k-point, searched from several starting structures in PBEsol, corrected for its size, and set against HSE06's band edges", "program": "VASP 6.6.1, with our DFT code for the band edges and the permittivity, and pydefect 0.10.1 for the correction", "known_error": "This sort of defect wasn't checked systematically, but donors' levels deeper than 0.1 eV were 0.4 eV from measured ones on average, and anion vacancies' 0.6 eV; formation energies were 0.5 eV off for Schottky and Frenkel pairs, nearly all in halides, and a like calculation of neutral oxygen vacancies was 0.8 eV off."}, "notes": ["Charges from +3 to −3 were calculated, in a supercell of 112 atoms whose images lie 10.1 Å apart. There, at one mean-value k-point, away from Γ, VASP relaxed 50 defect structures with PBEsol, and then, with r²SCAN, the best at each charge that the defect held. A relaxation stops, often at its first step in the second functional, once it is predicted to gain under 4 meV more in the first or 8 meV in the second, and that gain is counted. One that runs out of steps may have up to 50 meV left. The size correction (after Kumagai and Oba) uses a static permittivity of 44 to 188 by axis. Of three sites it is on the one that is lowest at a charge of −3, by 0.13 and 0.20 eV in PBEsol. Its other charges were started only there, and on another site its levels may differ. Of the 14 sites that Bi has, only three were calculated.", "Each charge's spin was chosen at a k-point that splits degenerate levels, and in PBEsol unless another came close there, so a higher one may be the true one. Only the nearest neighbours are listed, so longer bonds may be left out."], "caution": "Some of these results are doubtful; see the notes after them.", "structure": {"cell": {"a": 6.668, "b": 7.623, "c": 16.656, "alpha": 103.24, "beta": 94.14, "gamma": 89.88}, "sites": [["Bi", "1a", 0, 0, 0], ["Bi", "1a", 0.0015, 0.4763, 0.9748], ["Bi", "1a", 0.1232, 0.5371, 0.6171], ["Bi", "1a", 0.1406, 0.034, 0.585], ["Bi", "1a", 0.2925, 0.9032, 0.7952], ["Bi", "1a", 0.3558, 0.3866, 0.7932], ["Bi", "1a", 0.4653, 0.7543, 0.0148], ["Bi", "1a", 0.4717, 0.2506, 0.0156], ["Bi", "1a", 0.6207, 0.8027, 0.6151], ["Bi", "1a", 0.6341, 0.2884, 0.5858], ["Bi", "1a", 0.6558, 0.0942, 0.1995], ["Bi", "1a", 0.7116, 0.5876, 0.1878], ["Bi", "1a", 0.9094, 0.7052, 0.4107], ["Bi", "1a", 0.9807, 0.2176, 0.4032], ["Nb", "1a", 0.1827, 0.8373, 0.1869], ["Nb", "1a", 0.1871, 0.3336, 0.1899], ["Nb", "1a", 0.4289, 0.4612, 0.4153], ["Nb", "1a", 0.4283, 0.9552, 0.409], ["Nb", "1a", 0.828, 0.6408, 0.7931], ["Nb", "1a", 0.832, 0.1337, 0.7889], ["O", "1a", 0.1171, 0.5028, 0.4337], ["O", "1a", 0.1224, 0.9274, 0.4429], ["O", "1a", 0.1278, 0.5774, 0.7581], ["O", "1a", 0.1327, 0.1736, 0.7752], ["O", "1a", 0.1322, 0.5953, 0.1989], ["O", "1a", 0.1592, 0.312, 0.0578], ["O", "1a", 0.1628, 0.7367, 0.0595], ["O", "1a", 0.2405, 0.0745, 0.1568], ["O", "1a", 0.2865, 0.8257, 0.6622], ["O", "1a", 0.3016, 0.9282, 0.2965], ["O", "1a", 0.3054, 0.9779, 0.9635], ["O", "1a", 0.3088, 0.3613, 0.2959], ["O", "1a", 0.3125, 0.4678, 0.9316], ["O", "1a", 0.3326, 0.3179, 0.644], ["O", "1a", 0.3511, 0.217, 0.4355], ["O", "1a", 0.4593, 0.9723, 0.5348], ["O", "1a", 0.4656, 0.6941, 0.39], ["O", "1a", 0.4696, 0.562, 0.5333], ["O", "1a", 0.4891, 0.3628, 0.1545], ["O", "1a", 0.4911, 0.7858, 0.1557], ["O", "1a", 0.5519, 0.0939, 0.8005], ["O", "1a", 0.5569, 0.6995, 0.7945], ["O", "1a", 0.6403, 0.0342, 0.0708], ["O", "1a", 0.6926, 1.0045, 0.3986], ["O", "1a", 0.6964, 0.3936, 0.3994], ["O", "1a", 0.7347, 0.5231, 0.0625], ["O", "1a", 0.7759, 0.1363, 0.6702], ["O", "1a", 0.7879, 0.5348, 0.6638], ["O", "1a", 0.8018, 0.4079, 0.8187], ["O", "1a", 0.8816, 0.7772, 0.5374], ["O", "1a", 0.8963, 0.8797, 0.7609], ["O", "1a", 0.9068, 0.1592, 0.9102], ["O", "1a", 0.9094, 0.8968, 0.1963], ["O", "1a", 0.9101, 0.2941, 0.2004], ["O", "1a", 0.9254, 0.7499, 0.9043], ["O", "1a", 0.9693, 0.2602, 0.5312]], "relaxed_in": "r²SCAN", "starting_structure": "a guess, made by putting other elements into another crystal's structure, and relaxing or resizing it with learned potentials"}, "values": {"stable_charges": null, "transition_levels": null, "formation_energy_with_fermi_level_at_valence_band_top_eV": null, "formation_energy_with_fermi_level_in_mid_gap_eV": null}, "ground_state": {"method": "r²SCAN", "program": "our DFT code", "energy_above_hull_meV_per_atom": 1, "magnetic_order": "none"}, "notes_on_the_results": {"notes": ["The band edges are HSE06's, by our DFT code, 3.3 eV apart. Aligned by the mean electrostatic potential, HSE06's valence-band top lies 0.46 eV below r²SCAN's, and its conduction-band bottom 0.32 eV above r²SCAN's, whose gap is 2.47 eV with the supercell's settings. These values leave out spin–orbit coupling, which hardly changes the ground state's gap. Unless it is said below, a deep level stays put while those edges move, so its depth changes by that edge's shift.", "The defect's levels aren't settled, since at a charge of −1 the whole cell rearranged. Started from the same rearrangement, the perfect supercell gains nothing that matters in PBEsol, so the rearrangement is the defect's own, and reaches too far for this cell.", "The study goes on without counting those runs of the defect, so none of the numbers below is settled. As the Fermi level rises through the gap, the defect's charge goes from +2 to +1, then −3. (+2/+1) lies 0.58 eV above the valence-band top and 2.67 eV below the conduction-band bottom. (+1/−3) isn't settled: at a charge of −2, the search for a trapped hole found only one that has at most a quarter of its orbital on any one atom, and whose depth this method can't give. Such a carrier can still be a small polaron that one atom shares with its neighbours. By r²SCAN or r²SCAN+rVV10, with the self-interaction taken out, most that we examined had over two thirds of their orbital on seven atoms. Whatever that state's energy, the charges −1 and −3 cross 0.71 eV above the valence-band top and 2.55 eV below the conduction-band bottom. The charge of +1 may not be stable at all, since the state at a charge of −2 may lie lower.", "At a charge of −3, its 3 nearest O (at first 2.08 to 2.16 Å away) move about 0.25 Å outwards. At a charge of +1, with two unpaired electrons and 92% of the atoms' spin on two O, one O atom nearby moves 1.3 Å, and then has 1 O at 1.23 Å, while one other O atom moves 0.8 Å towards the site. At a charge of +2, with one unpaired electron and 86% of the atoms' spin on two O, one O atom nearby moves 1.4 Å, and then has 1 O at 1.34 Å.", "Formation energy, not settled: 1.58 eV with the Fermi level in mid-gap (1.88 eV at the valence-band top and −3.31 eV at the conduction-band bottom), under the conditions of growth that favour the defect most, with a chemical potential, counted from the element at 0 K, of −1.58 eV for Bi, in equilibrium with O₂ gas at 1000 K and 1 bar, solid Bi₃NbO₇ (structure by analogy) and solid Bi₄Nb₂O₁₁ (structure by analogy). Under the conditions that favour it least, it costs 1.58 eV more. Where the energy is below zero, the defect would form until it had moved the Fermi level.", "At a charge of +1 the defect can capture an electron from the conduction-band bottom, which frees 2.11 eV. Its luminescence isn't settled, since its levels aren't, so these numbers are only for information. The atoms then move, by 18.4 amu^½ Å in mass-weighted distance, and give 1.27 eV to phonons, so the emission peaks at 0.84 eV. Of that relaxation, 0.24 eV is the correction for the cell's size, mostly for the ions' polarisation beyond it. The motion and its forces are only those within the cell. By the forces that set off that motion, the phonons' mean energy is 88 meV, and so the Huang–Rhys factor is 14. That makes the band 0.79 eV wide at half its height in the cold, and 0.81 eV at 300 K. The two states' parabolas cross 0.14 eV up, which is the classical barrier to capture without light. Any error in HSE06's gap passes into these energies. This capture is at the level (+1/0), 1.14 eV above the valence-band top and 2.11 eV below the conduction-band bottom. That isn't among the levels above, since the state at a charge of 0 misses being stable by 0.14 eV where it comes nearest. In that state, with one unpaired electron and 84% of the atoms' spin on two O, one O atom nearby moves 1.5 Å, and then has 1 O at 1.35 Å.", "At a charge of −1 at least one starting structure didn't settle, or rearranged the whole cell, and is left out. At a charge of −1 or above, the vacancy's holes can bond the anions around it in many ways. So further starting structures brought those anions together, or moved one towards the empty site. The most promising new structures, if any, were also relaxed in r²SCAN, and count where it finds them clearly lower. A still lower one isn't ruled out.", "These further numbers aren't settled. A state at a charge of −2 isn't counted, since a carrier might trap itself more deeply. Another state at a charge of −1 isn't counted, since the whole cell rearranged. If they are counted, then by r²SCAN's own states, at +3, +2, +1, 0, −1, −2 and −3, the metastable (−2/−3) lies 0.82 eV above the valence-band top, (+1/−3) lies 1.00 eV above the valence-band top and the uncounted state at a charge of −1 misses being stable by 0.05 eV. At a charge of −2 the search for a trapped hole found one that is bound by 0.57 eV, but only 21% of it lies on its leading atom. The distortion that traps the hole costs 0.86 eV, so that its light would peak at 1.82 eV.", "The remaining notes are on the crystal's structure and ground state.", "Without spin–orbit coupling, a wide gap in r²SCAN of an oxide of Bi is typically within about 10% of the measured edge of absorption."]}, "run_times": {"this_property": ["Our DFT code, r²SCAN single point (56 atoms, 12 k-points): 19 s on 16 vCPUs (AMD EPYC).", "Our DFT code, HSE06 single point with band energies (56 atoms, 12 k-points, bands at 2 k-points): 11 min on 32 vCPUs (AMD EPYC).", "Our DFT code, r²SCAN single point with band energies (56 atoms, 32 k-points, bands at 4 k-points): 67 s on 16 vCPUs (Intel Xeon).", "Our DFT code, r²SCAN DFPT Γ-point phonons, permittivity and Born charges with their ground state (56 atoms, 24 k-points, further k-points of its own for the field's response): 92 min on 16 vCPUs (AMD EPYC).", "pydefect, finite-size charge corrections, 66 runs: 2 to 9 s each on 4 vCPUs, summing to 4.2 min.", "Its runs, timed or not, include those on the perfect crystal, and any on an element, but not those behind its hull of competing phases."]}}